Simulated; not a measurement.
{"formula": "Li3DySb2", "space_group": "P-3m1", "property": "point defect", "of": {"defect": "Pr on Dy's site"}, "method": {"name": "r²SCAN supercell at one k-point, searched from several starting structures in PBEsol, corrected for its size, and set against HSE06's band edges, with the 4f electrons of Pr held in the core, as many as Pr³⁺ has", "program": "VASP 6.6.1, with our DFT code for the band edges and the permittivity, and pydefect 0.10.1 for the correction", "known_error": "This sort of defect wasn't checked systematically, but donors' levels deeper than 0.1 eV were 0.4 eV from measured ones on average, and anion vacancies' 0.6 eV; any level at which the 4f shell of Pr gains or loses an electron is missing, and so is any charge that needs one; formation energies were 0.5 eV off for Schottky and Frenkel pairs, nearly all in halides, and a like calculation of neutral oxygen vacancies was 0.8 eV off; those tests had no host whose gap r²SCAN closes."}, "notes": ["Charges from +2 to −2 were calculated, in a supercell of 54 atoms whose images lie 10.6 Å apart. There, at one mean-value k-point, away from Γ, VASP relaxed 15 defect structures with PBEsol, and then, with r²SCAN, the best at each charge that the defect held. A relaxation stops, often at its first step in the second functional, once it is predicted to gain under 4 meV more in the first or 8 meV in the second, and that gain is counted. One that runs out of steps may have up to 50 meV left. The size correction (after Kumagai and Oba) uses a static permittivity of 24 to 28 by axis, from our DFT code's perturbation theory with r²SCAN. That functional gives this crystal next to no gap, so the permittivity is a rough one, from a coarse k-mesh that avoids the points of high symmetry.", "The 4f electrons of Pr are held in the core, so any band edge, level or trapping that they would bring is left out.", "An electron that might trap itself beside it wasn't sought. Only the nearest neighbours are listed, so longer bonds may be left out.", "The remaining notes are on the crystal's structure and ground state.", "Dy is calculated as trivalent, with its 4f electrons held in the core, so their moment and levels are left out. Its PAW file is pslibrary's, regenerated with an added f projector that was set by agreement with VASP.", "The ground state's values with spin–orbit coupling are our DFT code's without it, plus the changes that VASP finds in r²SCAN, since our DFT code can't add it with our PAW files that hold 4f electrons in the core."], "caution": "Some of these results are doubtful; see the notes after them.", "values": {"host_band_gap_eV": 0.12, "stable_charges": [0], "transition_levels": [], "formation_energy_with_fermi_level_at_valence_band_top_eV": {"0": 0.07}, "formation_energy_with_fermi_level_in_mid_gap_eV": 0.07, "growth_for_these_energies": {"favours_the_defect": "most", "chemical_potentials_from_elements_at_0_K_eV": {"Pr": -0.4, "Dy": -0.23}, "in_equilibrium_with": ["solid Li₃PrSb₂ from the Materials Project"]}}, "structure": {"cell": {"a": 4.527, "c": 7.172}, "sites": [["Li", "1a", 0, 0, 0], ["Li", "2d", "1/3", "2/3", 0.1475], ["Dy", "1b", 0, 0, 0.5], ["Sb", "2d", "1/3", "2/3", 0.7479]], "relaxed_in": "r²SCAN", "starting_structure": "a calculated one from the Materials Project"}, "ground_state": {"method": "r²SCAN", "program": "our DFT code", "energy_above_hull_meV_per_atom": 0, "magnetic_order_without_4f_moments": "none"}, "notes_on_the_results": {"notes": ["Aligned by the mean electrostatic potential, HSE06's valence-band top lies 0.13 eV below r²SCAN's, and its conduction-band bottom 0.01 eV below r²SCAN's, whose gap is 0.01 eV with the supercell's settings. Since its bands meet or nearly do, r²SCAN's edges needn't be the same states as HSE06's, so whatever rests on them is rough. Spin–orbit coupling is left out, and may narrow that gap by up to a few tenths of an eV. The 4f electrons of Dy are held in the core, so any band edge, level or trapping that they would bring is left out. Unless it is said below, a deep level stays put while those edges move, so its depth changes by that edge's shift.", "The defect is neutral at every Fermi level, with no level in the gap.", "At a charge of 0, it has 6 Sb at 3.22 Å and 8 Li at 3.63 to 3.66 Å, where Dy had 6 Sb at 3.16 Å and 8 Li at 3.59 to 3.64 Å.", "The remaining notes are on the crystal's structure and ground state.", "The ground state's bands, in r²SCAN, touch or overlap only slightly, and that functional can close a real gap."]}, "run_times": {"this_property": ["Our DFT code, r²SCAN single point, 2 runs (6 atoms): 6 s (100 k-points) and 8 s (384 k-points) on 4 vCPUs (AMD EPYC).", "Our DFT code, HSE06 single point with band energies (6 atoms, 144 k-points, bands at 1 k-point): 38 s on 16 vCPUs (AMD EPYC).", "Our DFT code, r²SCAN single point with band energies (6 atoms, 196 k-points, bands at 4 k-points): 7 s on 4 vCPUs (AMD EPYC).", "Our DFT code, r²SCAN DFPT permittivity and Born charges with their ground state (6 atoms, 75 k-points): 1.8 min on 4 vCPUs (AMD EPYC).", "Our DFT code, r²SCAN DFPT Γ-point phonons with their ground state (6 atoms, 75 k-points): 4.2 min on 4 vCPUs (AMD EPYC).", "pydefect, finite-size charge corrections, 12 runs: 2 to 3 s each on 4 vCPUs (AMD EPYC), summing to 31 s.", "Its runs, timed or not, include those on the perfect crystal, and any on an element, but not those behind its hull of competing phases."]}}